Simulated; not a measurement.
{"formula": "CsHgI", "space_group": "P-3m1", "property": "relaxed structure and formation energy", "method": {"name": "r²SCAN+rVV10", "program": "our DFT code"}, "notes": ["The values with spin–orbit coupling rest on a further run, with no atom moved. All the others leave it out. In our tests on six compounds, our DFT code and VASP differed by 0.01 eV per atom on average in the coupling's effect on the formation energy.", "The hull is built from a list of measured and predicted phases of these elements, in the same method. Most of those were relaxed by a learned potential and then loosely by DFT, which in a few left the potential's cell as it was.", "The formation energy is relative to bcc Cs, solid Hg and solid I₂.", "Our list of phases has no other structure of this formula, so none was compared.", "The gap in r²SCAN+rVV10 is typically 20 to 30% too narrow, by our tests.", "With spin–orbit coupling a gap in r²SCAN+rVV10 is usually too narrow, so it needn't be nearer the real one than the gap without."], "values": {"formation_energy_eV_per_atom": -1.037, "energy_above_hull_meV_per_atom": 164, "cohesive_energy_eV_per_atom": 2.03, "band_gap_eV": 2.23, "gap_is_direct": true, "least_direct_gap_eV": 2.23, "density_g_per_cm3": 5.35, "volume_Å3_per_atom": 47.64, "magnetic_order": "none", "formation_energy_with_spin_orbit_eV_per_atom": -1.004, "band_gap_with_spin_orbit_eV": 2.06, "least_direct_gap_with_spin_orbit_eV": 2.06, "dimensions_of_bonding": 3, "is_polar": false, "nearest_neighbours_Å": {"Hg–Hg": 3.29, "Cs–I": 3.74}, "neighbours": {"Cs": "5 I (2 at 3.74 and 3 at 3.84 Å) and 3 Hg at 3.85 Å [CsI₅ trigonal bipyramid]", "Hg": "1 Hg at 3.29 Å and 3 Cs at 3.85 Å", "I": "5 Cs (2 at 3.74 and 3 at 3.84 Å) [ICs₅ trigonal bipyramid]"}, "lowest_mixture_of_other_formulas": [{"formula": "CsI", "space_group": "Pm-3m", "share_of_atoms": 0.667, "formation_energy_eV_per_atom": -1.802, "structure_is_from": "the Materials Project"}, {"formula": "Hg", "share_of_atoms": 0.333}], "energy_above_that_mixture_meV_per_atom": 164}, "structure": {"cell": {"a": 6.644, "c": 7.476}, "sites": [["Cs", "2d", "1/3", "2/3", 0.243], ["Hg", "2c", 0, 0, 0.28], ["I", "2d", "1/3", "2/3", 0.7427]], "relaxed_in": "r²SCAN+rVV10", "before_relaxation": {"source": "a calculated one from the Alexandria database", "space_group": "P-3m1", "cell": {"a": 6.91, "c": 7.661}, "sites": [["Cs", "2d", "1/3", "2/3", 0.2485], ["Hg", "2c", 0, 0, 0.265], ["I", "2d", "1/3", "2/3", 0.749]]}}, "notes_on_the_results": {"notes": ["DFT reaches this structure both by itself and after a learned potential has taken the relaxation's first steps. No distortion of lower symmetry was looked for, except any that an order of spins or orbitals brings, so the crystal may be unstable against one.", "No moments survive from a start with parallel spins.", "The band gap is direct, at K."], "on_the_method": {"known_error": "On compounds with a large volume per atom in our tests, it missed measured formation enthalpies by 0.06 eV per atom and volumes by 1.7% on average. Its competing phases and elements may have used any of our builds. Put on one zero, their energies agreed within 0.13 meV per atom in nine of ten, but about one magnetic run in fifty ended in another state."}}, "run_times": {"relaxation_and_ground_state": ["The learned potential PET-MAD, first guess at the structure, which DFT may not use (6 atoms): 18 s on 4 vCPUs (AMD EPYC).", "Our DFT code, r²SCAN+rVV10 single point, 3 runs (6 atoms): from 7 s (3×3×3 k-mesh) to 11 s (36 k-points, spin-polarised) on 4 vCPUs (Intel Xeon), summing to 29 s.", "Our DFT code, r²SCAN+rVV10 relaxation, 2 runs (6 atoms): 13 s (18 k-points, 4 steps) and 18 s (36 k-points, 6 steps) on 4 vCPUs (Intel Xeon).", "Our DFT code, r²SCAN+rVV10 relaxation (6 atoms, 144 k-points, 4 steps): 12 s on 16 vCPUs (Intel Xeon).", "Our DFT code, r²SCAN+rVV10 single point with band energies, 2 runs (6 atoms, 36 k-points): 8 s (bands at 4 k-points) and 25 s (bands at 55 k-points) on 4 vCPUs (Intel Xeon).", "Our DFT code, r²SCAN+rVV10+SOC single point with band energies (6 atoms, 3×3×3 k-mesh, bands at 8 k-points): 15 s on 4 vCPUs (Intel Xeon).", "Our DFT code, r²SCAN+rVV10+SOC single point with band energies (6 atoms, 3×3×3 k-mesh, with a search for the band edges over many further k-points): 7 s on 16 vCPUs (Intel Xeon).", "Together these used 13 vCPU-minutes."]}}